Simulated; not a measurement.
{"material": "amorphous Si₃₁Te₅₁S₁₈", "family": "selector and phase-change alloys", "design": {"base": "Te", "second": "S", "second_percent": 18, "third": "Si", "third_percent": 31, "fourth": null, "fourth_percent": 0}, "nominal_atomic_percent": {"S": 18.0, "Si": 31.0, "Te": 51.0}, "method": "One cell of this glass, which learned potentials quenched from the melt and DFT then relaxed. One cell's values scatter about the glass's. The melts were cooled under a load, which was chosen to bring six trial glasses near their measured densities. So fast a quench leaves more disorder than a real glass has, and the composition may really crystallise or unmix. VASP then calculated the cells in r²SCAN+rVV10 at one k-point, without spin. A cell counts as relaxed if no force is over 0.15 eV/Å. A learned potential proposes how the ions follow a strain or a field, and directions in which it slides are pinned. That can leave one cell's modulus a fifth too high. The moduli are Voigt's averages, an upper bound. Neighbours are counted within 0.4 Å of the sum of their covalent radii but not across four-membered rings, and their means are over the atoms. The mean bond length averages each kind of bond's median. The formation energy is from the elements' crystals and molecules, whose runs had their own cutoff and k-meshes, with no correction. The electrons' responses are plain r²SCAN's. The spectrum is of independent electrons on a finer mesh, with the empty bands raised by HSE06's shift. Tauc's line is fitted where α is 100,000 to 400,000 per cm. The index is at 1550 nm, from that spectrum alone. The index leaves out the defects' absorption, below the Tauc gap or under 0.25 eV in r²SCAN. A nearly gapless cell's index can be a fifth from the others'.", "check_against_measurements": {"summary": "Against measurements on chalcogenide films and glasses, this method's mean error, and its root-mean-square error in a change, were: density 3% low and 4% (32 cases, and 1 with no value); Young's modulus 14% low and 20% (32 cases); index 7% high and 11% (18 cases); dielectric constant κ 4% high and 24% (8 cases, and 2 with no value); Tauc gap 22% low and 29% (27 cases). Over amorphous materials of all sorts, they were 1% high and 2% for 50 bond lengths, and 1% high and 13% for 53 coordination numbers. Between like materials the Tauc gap did no better than predicting no change. There were too few cases to judge dielectric constant κ. No formation energy or thermal conductivity was compared.", "properties": {"density": {"bar": "met", "least_change_taken_as_resolved": "10%"}, "Young's modulus": {"bar": "missed, with an error in a change of 20%, against a bar of 13% and 44% for predicting no change", "least_change_taken_as_resolved": "22%"}, "refractive index": {"bar": "missed, with an error in a change of 11%, against a bar of 3.5% and 22% for predicting no change", "least_change_taken_as_resolved": "13%"}, "mean bond length": {"bar": "missed, with an error in a change of 2.7% among films, against a bar of 2% and 22% for predicting no change", "least_change_taken_as_resolved": "4%"}, "mean coordination number": {"bar": "missed, with an error in a change of 13% (15% among films), against a bar of 10% and 69% for predicting no change", "least_change_taken_as_resolved": "17%"}}, "failed": {"Tauc gap, between like materials": "an error in a change of 29%, against a bar of 9% and 24% for predicting no change"}}, "atoms_in_the_cell": {"S": 18, "Si": 31, "Te": 51}, "density_g_per_cm3": 3.89, "youngs_modulus_gpa": 16.468, "mean_coordination": 2.64, "mean_bond_length_angstrom": 2.447, "formation_energy_ev_per_atom": -0.148, "static_dielectric_constant": 9.438, "refractive_index": 2.693, "tauc_gap_ev": 1.19, "bulk_modulus_gpa": 12.247, "shear_modulus_gpa": 6.453, "electronic_dielectric_constant": 7.032, "hse06_gap_between_levels_at_gamma_ev": 1.355, "failures": [], "structure_from_the_learned_potential": {"cubic_cell_side_angstrom": 14.974, "positions_angstrom": {"S": [[1.222, 8.015, 12.489], [1.781, 10.529, 14.542], [8.434, 9.027, 6.671], [1.396, 13.993, 14.008], [2.348, 14.54, 8.428], [5.108, 13.345, 10.019], [10.746, 4.281, 0.727], [9.043, 5.855, 6.058], [8.338, 0.063, 9.735], [7.48, 7.962, 3.203], [1.084, 6.668, 5.857], [0.337, 9.696, 4.429], [8.324, 12.159, 7.944], [6.143, 9.95, 9.09], [7.618, 5.107, 0.917], [8.692, 3.794, 12.796], [4.756, 7.365, 5.415], [2.836, 12.864, 2.208]], "Si": [[9.171, 5.07, 14.46], [0.482, 8.812, 14.382], [8.957, 12.985, 9.833], [12.673, 2.05, 10.483], [6.724, 14.306, 11.03], [11.634, 5.979, 12.313], [8.426, 3.0, 3.839], [6.035, 8.069, 10.102], [10.664, 3.85, 11.92], [8.174, 10.107, 8.475], [5.595, 6.369, 7.106], [2.47, 13.28, 6.675], [0.527, 12.055, 13.769], [13.019, 13.062, 11.375], [3.043, 14.061, 0.409], [0.439, 4.622, 5.65], [0.711, 10.695, 6.312], [11.441, 12.414, 3.085], [6.067, 6.503, 3.934], [13.441, 11.84, 14.835], [0.519, 5.999, 12.513], [9.788, 2.711, 1.87], [11.518, 0.941, 4.848], [6.063, 6.499, 0.447], [8.498, 11.49, 2.311], [7.449, 4.855, 4.966], [14.564, 7.73, 4.764], [7.84, 7.076, 7.342], [4.388, 14.97, 8.826], [6.454, 8.602, 1.418], [4.754, 11.885, 1.816]], "Te": [[10.349, 10.167, 3.474], [13.398, 14.8, 9.517], [9.885, 9.477, 10.278], [9.872, 7.295, 13.581], [5.668, 1.149, 12.406], [3.444, 3.554, 4.725], [5.246, 6.218, 13.074], [1.137, 7.138, 1.197], [14.842, 5.691, 10.041], [2.331, 4.374, 13.228], [13.513, 5.631, 13.988], [11.347, 12.015, 9.65], [7.966, 1.539, 0.514], [12.042, 1.989, 12.911], [9.8, 13.515, 1.551], [4.446, 2.17, 10.127], [7.912, 12.319, 12.011], [6.546, 1.547, 2.911], [12.993, 9.392, 14.407], [4.149, 6.709, 9.141], [4.133, 9.432, 1.812], [13.532, 1.535, 6.244], [11.836, 13.344, 13.583], [5.859, 0.056, 6.762], [0.064, 2.861, 10.075], [6.477, 12.203, 3.673], [9.52, 2.054, 5.901], [8.231, 6.741, 9.861], [12.217, 7.435, 5.709], [13.732, 6.926, 2.568], [13.818, 12.571, 2.248], [10.705, 3.269, 9.469], [5.998, 3.87, 6.809], [7.888, 10.247, 0.195], [11.952, 1.537, 2.429], [3.832, 14.519, 4.967], [12.325, 7.216, 10.226], [14.336, 9.752, 8.211], [5.236, 13.079, 14.601], [0.827, 2.41, 14.53], [5.573, 8.879, 12.404], [2.022, 3.298, 7.132], [3.102, 1.58, 0.927], [0.122, 13.114, 5.841], [13.03, 4.294, 6.411], [0.12, 11.654, 11.315], [0.963, 3.71, 3.378], [12.11, 10.042, 6.614], [11.236, 13.456, 5.37], [4.447, 5.65, 2.18], [3.114, 10.861, 7.069]]}}, "structure_relaxed_by_dft": {"cubic_cell_side_angstrom": 15.03, "positions_angstrom": {"S": [[0.905, 7.883, 12.522], [1.876, 10.406, 14.548], [8.325, 9.151, 6.727], [1.621, 13.875, 13.978], [2.391, 14.516, 8.577], [5.225, 13.486, 10.149], [9.887, 5.006, 1.199], [8.96, 5.953, 6.187], [8.464, 0.11, 9.789], [7.577, 7.745, 3.085], [1.157, 6.668, 5.952], [0.371, 9.69, 4.442], [8.275, 12.289, 7.999], [6.053, 10.136, 9.2], [6.944, 5.249, 13.879], [9.416, 3.475, 12.969], [4.731, 7.378, 5.262], [2.91, 12.79, 2.24]], "Si": [[9.045, 5.147, 14.254], [0.524, 8.713, 14.497], [9.014, 13.067, 9.871], [13.315, 1.893, 10.397], [6.868, 14.461, 11.11], [11.903, 6.118, 12.412], [8.308, 2.985, 4.081], [5.816, 8.234, 10.161], [11.307, 3.867, 11.976], [8.076, 10.242, 8.541], [5.47, 6.529, 7.085], [2.521, 13.309, 6.792], [0.647, 11.976, 13.824], [13.094, 12.932, 11.314], [3.162, 13.969, 0.442], [0.571, 4.601, 5.711], [0.744, 10.716, 6.293], [11.387, 12.642, 2.925], [6.11, 6.403, 3.914], [13.595, 11.883, 14.869], [0.347, 5.806, 12.63], [9.478, 3.06, 2.03], [11.503, 1.132, 4.766], [5.835, 6.519, 0.153], [8.484, 11.478, 2.257], [7.388, 4.866, 5.155], [14.709, 7.702, 4.816], [7.708, 7.212, 7.395], [4.422, 0.02, 8.955], [6.467, 8.442, 1.38], [4.818, 11.813, 1.909]], "Te": [[10.449, 10.336, 3.409], [13.26, 14.593, 9.399], [9.763, 9.521, 10.283], [9.98, 7.324, 13.491], [5.875, 1.26, 12.504], [3.567, 3.475, 4.687], [3.917, 7.09, 13.639], [1.304, 7.054, 1.246], [14.572, 5.317, 10.258], [2.345, 4.283, 13.239], [13.512, 5.674, 14.327], [11.32, 11.919, 9.629], [7.67, 1.898, 0.694], [12.944, 2.143, 12.876], [9.643, 13.546, 1.346], [4.583, 2.217, 10.226], [8.018, 12.441, 12.083], [6.677, 1.252, 3.22], [13.118, 9.416, 14.743], [3.928, 6.991, 9.03], [4.197, 9.376, 1.964], [13.556, 1.538, 6.156], [11.976, 13.307, 13.526], [5.83, 0.12, 6.829], [0.657, 2.561, 9.959], [6.555, 12.116, 3.763], [9.652, 2.25, 6.048], [7.994, 6.873, 9.934], [12.339, 7.396, 5.738], [13.941, 6.869, 2.619], [13.767, 12.881, 2.156], [11.213, 3.102, 9.582], [5.896, 4.007, 6.996], [7.872, 10.155, 0.191], [11.73, 1.93, 2.365], [3.771, 14.639, 5.093], [12.689, 7.55, 10.575], [14.393, 9.856, 8.198], [5.374, 12.963, 14.751], [0.968, 2.275, 14.622], [5.288, 9.187, 12.408], [2.113, 3.153, 7.113], [3.189, 1.407, 1.053], [0.226, 13.136, 5.794], [13.212, 4.302, 6.495], [0.148, 11.55, 11.378], [1.043, 3.671, 3.426], [12.153, 10.011, 6.606], [11.193, 13.689, 5.201], [4.842, 5.221, 2.085], [3.115, 10.863, 7.14]]}}, "run_times": ["melt and quench on a learned NEP in LAMMPS, and an anneal on PET-MAD-S 1.6, 6 runs (100 atoms): 732 to 1,312 s each on 4 vCPUs (AMD EPYC, Intel Xeon).", "r²SCAN+rVV10 relaxation in VASP, 6 runs (100 atoms): 425 to 2,415 s each on 16 vCPUs (AMD EPYC, Intel Xeon).", "r²SCAN response to a field in VASP, 4 runs (100 atoms): 1,675 to 6,295 s each on 16 vCPUs (AMD EPYC, Intel Xeon).", "r²SCAN+rVV10 force constants in VASP, 3 runs (100 atoms): 537 to 1,111 s each on 16 vCPUs (AMD EPYC, Intel Xeon).", "r²SCAN+rVV10 elastic constants in VASP, 6 runs (100 atoms): 930 to 1,919 s each on 16 vCPUs (AMD EPYC, Intel Xeon).", "HSE06 levels in VASP, 4 runs (100 atoms): 191 to 255 s each on 16 vCPUs (AMD EPYC, Intel Xeon).", "r²SCAN optical spectrum in VASP, 4 runs (100 atoms): 567 to 924 s each on 16 vCPUs (AMD EPYC, Intel Xeon)."]}